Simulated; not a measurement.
{"formula": "Bi16O25", "space_group": "I-42m", "property": "electronic permittivity and Born charges", "method": {"name": "HSE06 perturbation theory, with the ions held, on the structure from r²SCAN, in its magnetic order", "program": "dft", "known_error": "In our tests of HSE06 on 15 magnetic insulators, beside four in which it gave no value or didn't finish, the electronic permittivity was typically 6% from the measured one, and no crystal's mean error was much over 10%, except in two compounds of Eu, whose values were 20 and 51% too high."}, "notes": ["The indices and the reflectance, at normal incidence, hold well below the gap and above the vibrations, and the polarisability is by Clausius and Mossotti's relation. A single permittivity is a mean over directions, and the single index and the reflectance follow from the mean electronic permittivity. The principal indices are listed lowest first, and the birefringence is their spread.", "Tensors have x along a and y in the plane of a and b, and a Born tensor is that of the atom at its site's listed position, with a row for each direction of the field. An element's sites are numbered in the structure's order.", "The values leave out spin–orbit coupling.", "The remaining notes are on the crystal's structure and ground state.", "Where the moments lie on non-metals, the gap in r²SCAN can be far narrower than a hybrid functional's.", "r²SCAN can choose the wrong magnetic order, or give one to a crystal that really has none."], "caution": "Some of these results are doubtful; see the notes after them.", "values": {"electronic_permittivity": 10.1, "refractive_index": 3.18, "principal_refractive_indices": [2.522, 3.469, 3.469], "birefringence": 0.947, "reflectance_below_the_gap": 0.273, "electronic_polarisability_Å3_per_formula_unit": 123, "electronic_permittivity_tensor": [[12.0, 0, 0], [0, 12.0, 0], [0, 0, 6.36]], "born_charges_e": [{"site": "Bi1", "mean": 3.5, "tensor": [[3.13, 4.13, -0.81], [4.13, 3.13, -0.81], [0.41, 0.41, 4.23]]}, {"site": "Bi2", "mean": 3.12, "tensor": [[2.3, -1.4, -1.41], [-1.4, 2.3, -1.41], [-0.3, -0.3, 4.75]]}, {"site": "Bi3", "mean": 4.83, "tensor": [[6.43, 3.86, -2.96], [0.99, 3.8, -2.87], [0.42, -0.42, 4.27]]}, {"site": "O1", "mean": 11.38, "tensor": [[18.5, 0, 0], [0, 18.5, 0], [0, 0, -2.86]]}, {"site": "O2", "mean": -3.57, "tensor": [[-7.61, 0, 0], [0, -0.04, -4.69], [0, -0.73, -3.05]]}, {"site": "O3", "mean": -2.93, "tensor": [[-1.24, 0, 0], [0, -4.39, -1.48], [0, -0.87, -3.16]]}, {"site": "O4", "mean": -4.82, "tensor": [[-6.01, -5.34, -2.4], [-5.34, -6.01, -2.4], [0.05, 0.05, -2.43]]}, {"site": "O5", "mean": -3.56, "tensor": [[-4.14, -1.04, 2.7], [-1.04, -4.14, 2.7], [0.06, 0.06, -2.4]]}, {"site": "O6", "mean": -2.12, "tensor": [[-0.72, -1.08, 2.23], [4.44, -2.77, 4.31], [-0.75, -0.14, -2.89]]}]}, "structure": {"cell": {"a": 11.036, "c": 11.213}, "sites": [["Bi", "8i", 0.124, 0.124, 0.3741], ["Bi", "8i", 0.1313, 0.1313, 0.8849], ["Bi", "16j", 0.1287, 0.371, 0.6296], ["O", "2a", 0, 0, 0], ["O", "8f", 0.2968, 0, 0], ["O", "8g", 0.3009, 0, 0.5], ["O", "8i", 0.2444, 0.2444, 0.2941], ["O", "8i", 0.2465, 0.2465, 0.5483], ["O", "16j", 0.0017, 0.1992, 0.7547]], "relaxed_in": "r²SCAN", "starting_structure": "a calculated one from the Materials Project"}, "ground_state": {"method": "r²SCAN", "program": "dft", "energy_above_hull_meV_per_atom": 45, "magnetic_order": "ferromagnetic"}, "notes_on_the_results": {"notes": ["Where the gap without exact exchange is narrow or closed, as it is here, HSE06's electronic permittivity can be far off. In our test on PbS, as HSE06 relaxed it, it was 24% too low.", "In HSE06, a Born charge on O is over +5 e in one direction, as in very few of our runs. So the electrons may be near an instability, and these values far off.", "The structure's stability wasn't tested in HSE06. In PBEsol a vibration at Γ is imaginary, at 261i cm⁻¹.", "The remaining notes are on the crystal's structure and ground state.", "The ground state's band edges weren't searched for again with spin–orbit coupling, so its gap with that may be too wide."]}, "run_times": {"this_property": ["HSE06 single point (41 atoms, 16 k-points, spin-polarised): 2.7 min on 16 vCPUs (AMD EPYC).", "HSE06 DFPT permittivity and Born charges with their ground state (41 atoms, 16 k-points, further k-points of its own for the field's response, spin-polarised): 84 min on 32 vCPUs (Intel Xeon).", "Together these used 45 vCPU-hours."]}}